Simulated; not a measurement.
{"formula": "GdYbSe3", "space_group": "Cmcm", "property": "altermagnetism and spin splitting", "method": {"name": "r²SCAN+rVV10", "program": "dft", "known_error": "Its classing of a given order agreed with a second analysis for all 137 antiferromagnets in our tests, so it is as sure as the calculated order and structure."}, "notes": ["In the calculated order, spins are opposed in all of the Gd–Gd pairs at 3.96 Å and in all of the Yb–Yb pairs at 3.96 Å. The real crystal's pattern can be another.", "The values leave out spin–orbit coupling.", "The remaining notes are on the crystal's structure and ground state.", "r²SCAN binds trivalent Yb too weakly, by about 0.6 eV for each Yb atom beyond its usual error, and divalent YbCl₂ by 0.4, in our tests against measurement. It also puts Yb's filled 4f levels too high, which narrows the gap of a compound of divalent Yb or closes it.", "r²SCAN+rVV10 can give a metal moments that are too large, or that the real one lacks, and can choose the wrong order."], "caution": "The crystal's structure or ground state is in some doubt; see the notes after the results.", "structure": {"cell": {"a": 3.961, "b": 13.041, "c": 9.836}, "sites": [["Gd", "4c", 0, 0.2506, 0.25], ["Yb", "4a", 0, 0, 0], ["Se", "4c", 0, 0.9077, 0.25], ["Se", "8f", 0, 0.3537, 0.5692]], "relaxed_in": "r²SCAN+rVV10", "starting_structure": "a guess, made by putting other elements into another crystal's structure, and relaxing or resizing it with learned potentials"}, "values": {"is_altermagnet": false, "largest_spin_moment_within_a_sphere_μB": 6.99, "best_other_order_less_best_altermagnet_meV_per_magnetic_atom": -7.7}, "ground_state": {"method": "r²SCAN+rVV10", "program": "dft", "energy_above_hull_meV_per_atom": 43, "magnetic_order": "antiferromagnetic"}, "notes_on_the_results": {"notes": ["It isn't an altermagnet, since a translation takes one spin's atoms to the other's, which makes the two spins' bands the same at every k-point. Of the orders that were searched, the best altermagnet lies 7.7 meV per Gd or Yb atom higher. That compares the best order of each sort on the structure and k-points of the search's rougher runs, and so leaves out what each gains by relaxing.", "The remaining notes are on the crystal's structure and ground state.", "With an open 4f shell on Yb, the crystal may really have a gap: in our tests r²SCAN left none in NaYbS₂, to which HSE06 gave 2.2 eV.", "Spin–orbit coupling takes the ground state's density of states at the Fermi level from 0.36 to 0.49 per eV per atom."]}}